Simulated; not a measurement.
{"material": "amorphous Ga₂Ge₂O₇ on 4H-SiC", "family": "amorphous insulators on GaN and silicon carbide", "design": {"channel": "4H-SiC", "host": "Ge", "guest": "Ga", "share": 0.5, "nitrogen": 0}, "what": "one periodic stack of amorphous Ga₂Ge₂O₇ and 4H-SiC(0001), with two interfaces", "formula": "Ga20C120Ge20H24O82Si120", "method": "Quenched from the melt with the learned potential PET-MAD, and partly relaxed in r²SCAN with the channel's inner planes held. The barriers use this stack's line-up, HSE06 edges for the channel, and dielectric-dependent PBE0 edges for the vibrating glass. The channel is two mirrored halves, whose backs are capped with hydrogen and face each other across a gap.", "check_against_measurements": {"summary": "Barriers for holes were compared with 18 photoemission values from three groups, mostly of simple oxides on GaN. A change of insulator within one group's values was 0.63 eV off, against 1.03 eV for predicting no change, but among the metal oxides alone it was hardly better than predicting no change. Barriers for electrons failed the same check (1.6 eV off, no better than no change), and oxynitrides, the interface's own dipole and the other properties are unchecked.", "properties": {"barrier for holes": {"bar": "missed, with an error in a change of 0.63 eV, where 0.5 was allowed and predicting no change gives 1.03", "least_change_taken_as_resolved": "0.65 eV"}}, "failed": {"barrier for electrons": "an error in a change of 1.63 eV, against a bar of 0.50 and 1.60 for predicting no change"}}, "known_limit": "Against 12 measured cases on GaN and SiC, ten of this method's conduction edges were within about 0.8 eV, as often high as low. MgO's was about 3 eV too low, and that of an oxide of Al and Ti 1.5 eV too high. So a change in the barrier for electrons between insulators was no better than predicting none.", "caveats": ["By our own rule, a cell is partly crystallised if its cations' strongest Bragg peak is over half a perfect crystal's. Glassy ones have 0.15 to 0.4 of it, and some lie between.", "The hybrid's gaps of these glasses can miss those of real films by about 2 eV either way. Silica's is 9.9 eV against a measured 8.9 (Afanas'ev and Stesmans, 2000), and MgO's barriers on GaN are 2.3 eV for holes and 0.1 for electrons, against a measured 1.2 and 2.8 (Supardan and colleagues, 2019)."], "quench_ps": 13.8, "partly_crystallised": false, "strongest_bragg_peak_of_the_cations": 0.212, "barriers_ev": {"electrons": -1.456, "holes": 4.02}, "r2scan_gap_at_one_k_point_ev": 0.884, "largest_force_left_ev_angstrom": 0.103, "structure_from_learned_potential": {"lattice_angstrom": [[9.228, 5.328, 0.0], [-9.228, 5.328, 0.0], [0.0, 0.0, 47.093]], "sites_fractional": [["Si", 0.0023, 0.5002, 0.5813], ["Si", 0.1653, 0.8324, 0.5823], ["Si", 0.9988, 0.0008, 0.5827], ["Si", 0.1651, 0.3355, 0.5816], ["Si", 0.3363, 0.6664, 0.5829], ["Si", 0.3334, 0.17, 0.5807], ["Si", 0.5, 0.5021, 0.5817], ["Si", 0.6689, 0.8389, 0.5835], ["Si", 0.5008, 0.0053, 0.5817], ["Si", 0.6655, 0.3325, 0.5817], ["Si", 0.8356, 0.667, 0.5824], ["Si", 0.8291, 0.168, 0.5823], ["C", 0.1687, 0.6674, 0.5688], ["C", 0.3311, 0.0001, 0.5689], ["C", 0.1651, 0.1682, 0.5687], ["C", 0.3327, 0.5, 0.5679], ["C", 0.5013, 0.8361, 0.5695], ["C", 0.5012, 0.3357, 0.5682], ["C", 0.6697, 0.671, 0.5696], ["C", 0.8336, 0.0032, 0.5691], ["C", 0.6664, 0.1684, 0.5674], ["C", 0.8345, 0.5001, 0.5689], ["C", 0.0002, 0.8344, 0.5687], ["C", 0.9977, 0.3328, 0.5685], ["Si", 0.1672, 0.6668, 0.5288], ["Si", 0.3327, 0.9996, 0.5287], ["Si", 0.1661, 0.1669, 0.5287], ["Si", 0.3331, 0.4999, 0.5285], ["Si", 0.5004, 0.8337, 0.5291], ["Si", 0.5003, 0.3338, 0.5284], ["Si", 0.6674, 0.6679, 0.5291], ["Si", 0.833, 0.0004, 0.5289], ["Si", 0.6667, 0.1668, 0.5282], ["Si", 0.8335, 0.4999, 0.5287], ["Si", 0.9999, 0.8335, 0.5288], ["Si", 0.9993, 0.3331, 0.5285], ["C", 0.1667, 0.5, 0.5152], ["C", 0.3333, 0.8333, 0.5152], ["C", 0.1667, 1.0, 0.5152], ["C", 0.3333, 0.3333, 0.5152], ["C", 0.5, 0.6667, 0.5152], ["C", 0.5, 0.1667, 0.5152], ["C", 0.6667, 0.5, 0.5152], ["C", 0.8333, 0.8333, 0.5152], ["C", 0.6667, 1.0, 0.5152], ["C", 0.8333, 0.3333, 0.5152], ["C", 0.0, 0.6667, 0.5152], ["C", 0.0, 0.1667, 0.5152], ["Si", 0.1667, 0.5, 0.475], ["Si", 0.3333, 0.8333, 0.475], ["Si", 0.1667, 1.0, 0.475], ["Si", 0.3333, 0.3333, 0.475], ["Si", 0.5, 0.6667, 0.475], ["Si", 0.5, 0.1667, 0.475], ["Si", 0.6667, 0.5, 0.475], ["Si", 0.8333, 0.8333, 0.475], ["Si", 0.6667, 1.0, 0.475], ["Si", 0.8333, 0.3333, 0.475], ["Si", 0.0, 0.6667, 0.475], ["Si", 0.0, 0.1667, 0.475], ["C", 0.1667, 0.6667, 0.4616], ["C", 0.3333, 0.0, 0.4616], ["C", 0.1667, 0.1667, 0.4616], ["C", 0.3333, 0.5, 0.4616], ["C", 0.5, 0.8333, 0.4616], ["C", 0.5, 0.3333, 0.4616], ["C", 0.6667, 0.6667, 0.4616], ["C", 0.8333, 0.0, 0.4616], ["C", 0.6667, 0.1667, 0.4616], ["C", 0.8333, 0.5, 0.4616], ["C", 0.0, 0.8333, 0.4616], ["C", 0.0, 0.3333, 0.4616], ["Si", 0.1667, 0.6667, 0.4215], ["Si", 0.3333, 0.0, 0.4215], ["Si", 0.1667, 0.1667, 0.4215], ["Si", 0.3333, 0.5, 0.4215], ["Si", 0.5, 0.8333, 0.4215], ["Si", 0.5, 0.3333, 0.4215], ["Si", 0.6667, 0.6667, 0.4215], ["Si", 0.8333, 0.0, 0.4215], ["Si", 0.6667, 0.1667, 0.4215], ["Si", 0.8333, 0.5, 0.4215], ["Si", 0.0, 0.8333, 0.4215], ["Si", 0.0, 0.3333, 0.4215], ["C", 1.0, 0.5, 0.4083], ["C", 0.1667, 0.8333, 0.4083], ["C", 0.0, 0.0, 0.4083], ["C", 0.1667, 0.3333, 0.4083], ["C", 0.3333, 0.6667, 0.4083], ["C", 0.3333, 0.1667, 0.4083], ["C", 0.5, 0.5, 0.4083], ["C", 0.6667, 0.8333, 0.4083], ["C", 0.5, 1.0, 0.4083], ["C", 0.6667, 0.3333, 0.4083], ["C", 0.8333, 0.6667, 0.4083], ["C", 0.8333, 0.1667, 0.4083], ["Si", 1.0, 0.5, 0.3681], ["Si", 0.1667, 0.8333, 0.3681], ["Si", 0.0, 0.0, 0.3681], ["Si", 0.1667, 0.3333, 0.3681], ["Si", 0.3333, 0.6667, 0.3681], ["Si", 0.3333, 0.1667, 0.3681], ["Si", 0.5, 0.5, 0.3681], ["Si", 0.6667, 0.8333, 0.3681], ["Si", 0.5, 1.0, 0.3681], ["Si", 0.6667, 0.3333, 0.3681], ["Si", 0.8333, 0.6667, 0.3681], ["Si", 0.8333, 0.1667, 0.3681], ["C", 0.1667, 0.6667, 0.3547], ["C", 0.3333, 0.0, 0.3547], ["C", 0.1667, 0.1667, 0.3547], ["C", 0.3333, 0.5, 0.3547], ["C", 0.5, 0.8333, 0.3547], ["C", 0.5, 0.3333, 0.3547], ["C", 0.6667, 0.6667, 0.3547], ["C", 0.8333, 0.0, 0.3547], ["C", 0.6667, 0.1667, 0.3547], ["C", 0.8333, 0.5, 0.3547], ["C", 0.0, 0.8333, 0.3547], ["C", 0.0, 0.3333, 0.3547], ["H", 0.1667, 0.6667, 0.3319], ["H", 0.3333, 0.0, 0.3319], ["H", 0.1667, 0.1667, 0.3319], ["H", 0.3333, 0.5, 0.3319], ["H", 0.5, 0.8333, 0.3319], ["H", 0.5, 0.3333, 0.3319], ["H", 0.6667, 0.6667, 0.3319], ["H", 0.8333, 0.0, 0.3319], ["H", 0.6667, 0.1667, 0.3319], ["H", 0.8333, 0.5, 0.3319], ["H", 0.0, 0.8333, 0.3319], ["H", 0.0, 0.3333, 0.3319], ["Si", 0.0014, 0.5005, 0.9983], ["Si", 0.1617, 0.8343, 0.9972], ["Si", 0.0016, 0.0025, 0.0029], ["Si", 0.1657, 0.3339, 0.0004], ["Si", 0.3313, 0.6685, 0.9981], ["Si", 0.3305, 0.174, 0.9997], ["Si", 0.5052, 0.5116, 0.9987], ["Si", 0.6686, 0.8378, 0.0027], ["Si", 0.5026, 0.0092, 0.9977], ["Si", 0.67, 0.3388, 0.0004], ["Si", 0.8327, 0.6709, 0.0001], ["Si", 0.8357, 0.1656, 0.0016], ["C", 0.1655, 0.6698, 0.0121], ["C", 0.3322, 0.003, 0.011], ["C", 0.1661, 0.1695, 0.015], ["C", 0.334, 0.5029, 0.0125], ["C", 0.4988, 0.8386, 0.0119], ["C", 0.5019, 0.3397, 0.0124], ["C", 0.6683, 0.671, 0.0147], ["C", 0.8348, 0.0019, 0.0155], ["C", 0.6683, 0.1697, 0.0132], ["C", 0.8362, 0.5046, 0.0128], ["C", 0.0003, 0.8347, 0.0137], ["C", 0.9998, 0.3352, 0.0136], ["Si", 0.1663, 0.6673, 0.0524], ["Si", 0.3329, 0.9999, 0.0523], ["Si", 0.167, 0.1675, 0.0541], ["Si", 0.3336, 0.5006, 0.0528], ["Si", 0.4989, 0.8343, 0.0528], ["Si", 0.5002, 0.3348, 0.0528], ["Si", 0.6668, 0.6668, 0.0539], ["Si", 0.8337, 0.0004, 0.0546], ["Si", 0.6665, 0.1668, 0.0533], ["Si", 0.8343, 0.501, 0.053], ["Si", 0.0004, 0.833, 0.0535], ["Si", 0.0001, 0.3341, 0.0534], ["C", 0.1667, 0.5, 0.0667], ["C", 0.3333, 0.8333, 0.0667], ["C", 0.1667, 1.0, 0.0667], ["C", 0.3333, 0.3333, 0.0667], ["C", 0.5, 0.6667, 0.0667], ["C", 0.5, 0.1667, 0.0667], ["C", 0.6667, 0.5, 0.0667], ["C", 0.8333, 0.8333, 0.0667], ["C", 0.6667, 1.0, 0.0667], ["C", 0.8333, 0.3333, 0.0667], ["C", 0.0, 0.6667, 0.0667], ["C", 0.0, 0.1667, 0.0667], ["Si", 0.1667, 0.5, 0.1069], ["Si", 0.3333, 0.8333, 0.1069], ["Si", 0.1667, 1.0, 0.1069], ["Si", 0.3333, 0.3333, 0.1069], ["Si", 0.5, 0.6667, 0.1069], ["Si", 0.5, 0.1667, 0.1069], ["Si", 0.6667, 0.5, 0.1069], ["Si", 0.8333, 0.8333, 0.1069], ["Si", 0.6667, 1.0, 0.1069], ["Si", 0.8333, 0.3333, 0.1069], ["Si", 0.0, 0.6667, 0.1069], ["Si", 0.0, 0.1667, 0.1069], ["C", 0.1667, 0.6667, 0.1203], ["C", 0.3333, 0.0, 0.1203], ["C", 0.1667, 0.1667, 0.1203], ["C", 0.3333, 0.5, 0.1203], ["C", 0.5, 0.8333, 0.1203], ["C", 0.5, 0.3333, 0.1203], ["C", 0.6667, 0.6667, 0.1203], ["C", 0.8333, 0.0, 0.1203], ["C", 0.6667, 0.1667, 0.1203], ["C", 0.8333, 0.5, 0.1203], ["C", 0.0, 0.8333, 0.1203], ["C", 0.0, 0.3333, 0.1203], ["Si", 0.1667, 0.6667, 0.1604], ["Si", 0.3333, 0.0, 0.1604], ["Si", 0.1667, 0.1667, 0.1604], ["Si", 0.3333, 0.5, 0.1604], ["Si", 0.5, 0.8333, 0.1604], ["Si", 0.5, 0.3333, 0.1604], ["Si", 0.6667, 0.6667, 0.1604], ["Si", 0.8333, 0.0, 0.1604], ["Si", 0.6667, 0.1667, 0.1604], ["Si", 0.8333, 0.5, 0.1604], ["Si", 0.0, 0.8333, 0.1604], ["Si", 0.0, 0.3333, 0.1604], ["C", 1.0, 0.5, 0.1737], ["C", 0.1667, 0.8333, 0.1737], ["C", 0.0, 0.0, 0.1737], ["C", 0.1667, 0.3333, 0.1737], ["C", 0.3333, 0.6667, 0.1737], ["C", 0.3333, 0.1667, 0.1737], ["C", 0.5, 0.5, 0.1737], ["C", 0.6667, 0.8333, 0.1737], ["C", 0.5, 1.0, 0.1737], ["C", 0.6667, 0.3333, 0.1737], ["C", 0.8333, 0.6667, 0.1737], ["C", 0.8333, 0.1667, 0.1737], ["Si", 1.0, 0.5, 0.2139], ["Si", 0.1667, 0.8333, 0.2139], ["Si", 0.0, 0.0, 0.2139], ["Si", 0.1667, 0.3333, 0.2139], ["Si", 0.3333, 0.6667, 0.2139], ["Si", 0.3333, 0.1667, 0.2139], ["Si", 0.5, 0.5, 0.2139], ["Si", 0.6667, 0.8333, 0.2139], ["Si", 0.5, 1.0, 0.2139], ["Si", 0.6667, 0.3333, 0.2139], ["Si", 0.8333, 0.6667, 0.2139], ["Si", 0.8333, 0.1667, 0.2139], ["C", 0.1667, 0.6667, 0.2273], ["C", 0.3333, 0.0, 0.2273], ["C", 0.1667, 0.1667, 0.2273], ["C", 0.3333, 0.5, 0.2273], ["C", 0.5, 0.8333, 0.2273], ["C", 0.5, 0.3333, 0.2273], ["C", 0.6667, 0.6667, 0.2273], ["C", 0.8333, 0.0, 0.2273], ["C", 0.6667, 0.1667, 0.2273], ["C", 0.8333, 0.5, 0.2273], ["C", 0.0, 0.8333, 0.2273], ["C", 0.0, 0.3333, 0.2273], ["H", 0.1667, 0.6667, 0.25], ["H", 0.3333, 0.0, 0.25], ["H", 0.1667, 0.1667, 0.25], ["H", 0.3333, 0.5, 0.25], ["H", 0.5, 0.8333, 0.25], ["H", 0.5, 0.3333, 0.25], ["H", 0.6667, 0.6667, 0.25], ["H", 0.8333, 0.0, 0.25], ["H", 0.6667, 0.1667, 0.25], ["H", 0.8333, 0.5, 0.25], ["H", 0.0, 0.8333, 0.25], ["H", 0.0, 0.3333, 0.25], ["O", 0.0265, 0.5988, 0.8488], ["O", 0.0037, 0.0089, 0.9678], ["O", 0.9912, 0.314, 0.6671], ["O", 0.0179, 0.6049, 0.666], ["Ge", 0.6311, 0.4246, 0.8991], ["O", 0.621, 0.8367, 0.7988], ["Ge", 0.002, 0.7078, 0.638], ["Ga", 0.4254, 0.5741, 0.6419], ["O", 0.6471, 0.5748, 0.9143], ["O", 0.0279, 0.8053, 0.893], ["O", 0.5163, 0.0369, 0.9624], ["O", 0.8138, 0.1716, 0.6174], ["O", 0.3261, 0.0648, 0.8731], ["O", 0.6769, 0.1451, 0.7898], ["Ge", 0.628, 0.1959, 0.9425], ["O", 0.1942, 0.0358, 0.9234], ["Ge", 0.559, 0.4465, 0.7717], ["Ge", 0.5165, 0.1415, 0.7878], ["O", 0.6627, 0.3211, 0.6163], ["O", 0.1807, 0.9299, 0.7606], ["O", 0.7997, 0.4562, 0.8874], ["O", 0.4562, 0.0562, 0.7209], ["O", 0.4006, 0.9537, 0.7824], ["Ga", 0.8369, 0.0237, 0.7142], ["Ge", 0.7806, 0.9405, 0.7795], ["O", 0.9921, 0.1431, 0.9258], ["O", 0.7863, 0.8451, 0.9235], ["Ge", 0.1061, 0.2072, 0.8049], ["Ga", 0.9956, 0.9923, 0.6544], ["Ge", 0.8573, 0.4402, 0.8539], ["O", 0.5073, 0.2618, 0.7648], ["O", 0.986, 0.8204, 0.6651], ["O", 0.6984, 0.2668, 0.6689], ["Ge", 0.3483, 0.2284, 0.6488], ["O", 0.4071, 0.13, 0.6686], ["O", 0.6802, 0.3416, 0.9658], ["Ge", 0.6587, 0.8757, 0.6545], ["O", 0.258, 0.497, 0.7685], ["O", 0.3402, 0.6553, 0.6169], ["Ga", 0.1408, 0.51, 0.7961], ["Ge", 0.258, 0.588, 0.7376], ["O", 0.8369, 0.1436, 0.9668], ["O", 0.7441, 0.4669, 0.8283], ["O", 0.194, 0.8882, 0.7046], ["O", 0.4477, 0.179, 0.8209], ["O", 0.9265, 0.7238, 0.7308], ["O", 0.5029, 0.3698, 0.8711], ["Ga", 0.3423, 0.1866, 0.901], ["O", 0.7214, 0.9377, 0.7454], ["O", 0.3283, 0.6676, 0.9641], ["O", 0.6897, 0.8482, 0.9681], ["O", 0.7489, 0.5447, 0.7727], ["Ge", 0.0256, 0.7608, 0.858], ["O", 0.8392, 0.2798, 0.8425], ["Ga", 0.5464, 0.3868, 0.8341], ["O", 0.4992, 0.466, 0.8055], ["Ge", 0.6616, 0.1715, 0.6344], ["Ge", 0.6874, 0.6824, 0.9453], ["O", 0.1904, 0.2031, 0.7743], ["O", 0.2858, 0.3041, 0.9155], ["O", 0.5001, 0.503, 0.6156], ["Ge", 0.8535, 0.9949, 0.9467], ["O", 0.3147, 0.1897, 0.9661], ["O", 0.329, 0.1695, 0.6149], ["O", 0.9554, 0.4197, 0.7795], ["Ga", 0.8558, 0.2621, 0.8043], ["O", 0.7652, 0.2137, 0.9209], ["O", 0.7862, 0.1658, 0.7108], ["O", 0.0113, 0.5034, 0.617], ["O", 0.2722, 0.7044, 0.801], ["O", 0.8871, 0.7621, 0.8383], ["O", 0.5289, 0.549, 0.9648], ["O", 0.5477, 0.7083, 0.6682], ["O", 0.6773, 0.8521, 0.6183], ["O", 0.1363, 0.8234, 0.9628], ["O", 0.1408, 0.6593, 0.7373], ["O", 0.0956, 0.4498, 0.9141], ["Ga", 0.1901, 0.8249, 0.794], ["O", 0.4081, 0.3978, 0.6643], ["Ga", 0.9245, 0.5529, 0.7529], ["O", 0.1512, 0.3187, 0.9659], ["O", 0.155, 0.8209, 0.6173], ["Ga", 0.9569, 0.3054, 0.934], ["Ga", 0.1835, 0.5992, 0.9379], ["O", 0.2763, 0.2338, 0.7139], ["Ge", 0.0052, 0.8926, 0.7481], ["O", 0.1529, 0.3384, 0.6164], ["Ga", 0.843, 0.6525, 0.8059], ["Ga", 0.6012, 0.1062, 0.6945], ["Ge", 0.2767, 0.0726, 0.8395], ["Ga", 0.234, 0.3462, 0.6846], ["O", 0.2095, 0.4304, 0.7179], ["O", 0.4743, 0.4838, 0.7452], ["O", 0.8478, 0.6594, 0.6172], ["Ge", 0.0975, 0.4341, 0.6397], ["O", 0.249, 0.51, 0.6627], ["O", 0.1568, 0.1345, 0.8331], ["O", 0.4086, 0.7711, 0.7426], ["O", 0.0063, 0.6777, 0.7873], ["O", 0.829, 0.9644, 0.6743], ["O", 0.5102, 0.0284, 0.6159], ["Ge", 0.1757, 0.1935, 0.9434], ["Ga", 0.3119, 0.0918, 0.7025], ["Ga", 0.2814, 0.3373, 0.7461], ["O", 0.0002, 0.0198, 0.7257], ["O", 0.2381, 0.7644, 0.916], ["Ga", 0.8762, 0.3492, 0.6905], ["O", 0.1819, 0.8844, 0.8314], ["O", 0.8865, 0.4833, 0.7154], ["Ge", 0.1501, 0.8552, 0.9246], ["O", 0.6036, 0.0034, 0.6621], ["O", 0.8951, 0.8615, 0.7797], ["O", 0.1633, 0.1616, 0.6635], ["O", 0.5334, 0.2503, 0.9169], ["O", 0.11, 0.3597, 0.819], ["Ga", 0.4547, 0.8038, 0.7826], ["O", 0.9077, 0.1121, 0.7973], ["Ga", 0.0138, 0.7116, 0.6971], ["O", 0.0083, 0.4877, 0.9639], ["O", 0.8256, 0.6765, 0.9655], ["O", 0.9911, 0.9937, 0.6166], ["Ga", 0.2987, 0.8745, 0.735]]}, "structure_after_r2scan": {"lattice_angstrom": [[9.228, 5.328, 0.0], [-9.228, 5.328, 0.0], [0.0, 0.0, 47.093]], "sites_fractional": [["Si", 0.0023, 0.4986, 0.5813], ["Si", 0.1647, 0.8298, 0.5821], ["Si", 0.9985, 0.9987, 0.5822], ["Si", 0.1647, 0.3324, 0.581], ["Si", 0.3356, 0.664, 0.5828], ["Si", 0.3326, 0.1672, 0.5805], ["Si", 0.4986, 0.4987, 0.5816], ["Si", 0.6686, 0.8358, 0.5829], ["Si", 0.5001, 0.0024, 0.5816], ["Si", 0.6647, 0.3303, 0.5818], ["Si", 0.8346, 0.6643, 0.5824], ["Si", 0.8289, 0.1656, 0.582], ["C", 0.1684, 0.6655, 0.5689], ["C", 0.3308, 0.9977, 0.569], ["C", 0.1649, 0.1658, 0.5685], ["C", 0.3322, 0.498, 0.568], ["C", 0.5006, 0.8337, 0.5696], ["C", 0.5006, 0.3332, 0.5683], ["C", 0.6684, 0.6678, 0.5697], ["C", 0.8331, 0.001, 0.5691], ["C", 0.6658, 0.1663, 0.5676], ["C", 0.8338, 0.4979, 0.5692], ["C", 0.9995, 0.8321, 0.5688], ["C", 0.9974, 0.3312, 0.5686], ["Si", 0.1672, 0.6664, 0.5287], ["Si", 0.3326, 0.999, 0.5286], ["Si", 0.1662, 0.1665, 0.5284], ["Si", 0.333, 0.4996, 0.5284], ["Si", 0.5002, 0.8333, 0.529], ["Si", 0.5002, 0.3333, 0.5284], ["Si", 0.6674, 0.6674, 0.529], ["Si", 0.833, 0.0001, 0.5287], ["Si", 0.6666, 0.1666, 0.5282], ["Si", 0.8334, 0.4994, 0.5287], ["Si", 0.9998, 0.8331, 0.5287], ["Si", 0.9992, 0.3329, 0.5284], ["C", 0.1667, 0.5, 0.5152], ["C", 0.3333, 0.8333, 0.5152], ["C", 0.1667, 1.0, 0.5152], ["C", 0.3333, 0.3333, 0.5152], ["C", 0.5, 0.6667, 0.5152], ["C", 0.5, 0.1667, 0.5152], ["C", 0.6667, 0.5, 0.5152], ["C", 0.8333, 0.8333, 0.5152], ["C", 0.6667, 1.0, 0.5152], ["C", 0.8333, 0.3333, 0.5152], ["C", 0.0, 0.6667, 0.5152], ["C", 0.0, 0.1667, 0.5152], ["Si", 0.1667, 0.5, 0.475], ["Si", 0.3333, 0.8333, 0.475], ["Si", 0.1667, 1.0, 0.475], ["Si", 0.3333, 0.3333, 0.475], ["Si", 0.5, 0.6667, 0.475], ["Si", 0.5, 0.1667, 0.475], ["Si", 0.6667, 0.5, 0.475], ["Si", 0.8333, 0.8333, 0.475], ["Si", 0.6667, 1.0, 0.475], ["Si", 0.8333, 0.3333, 0.475], ["Si", 0.0, 0.6667, 0.475], ["Si", 0.0, 0.1667, 0.475], ["C", 0.1667, 0.6667, 0.4616], ["C", 0.3333, 0.0, 0.4616], ["C", 0.1667, 0.1667, 0.4616], ["C", 0.3333, 0.5, 0.4616], ["C", 0.5, 0.8333, 0.4616], ["C", 0.5, 0.3333, 0.4616], ["C", 0.6667, 0.6667, 0.4616], ["C", 0.8333, 0.0, 0.4616], ["C", 0.6667, 0.1667, 0.4616], ["C", 0.8333, 0.5, 0.4616], ["C", 0.0, 0.8333, 0.4616], ["C", 0.0, 0.3333, 0.4616], ["Si", 0.1667, 0.6667, 0.4215], ["Si", 0.3333, 0.0, 0.4215], ["Si", 0.1667, 0.1667, 0.4215], ["Si", 0.3333, 0.5, 0.4215], ["Si", 0.5, 0.8333, 0.4215], ["Si", 0.5, 0.3333, 0.4215], ["Si", 0.6667, 0.6667, 0.4215], ["Si", 0.8333, 0.0, 0.4215], ["Si", 0.6667, 0.1667, 0.4215], ["Si", 0.8333, 0.5, 0.4215], ["Si", 0.0, 0.8333, 0.4215], ["Si", 0.0, 0.3333, 0.4215], ["C", 1.0, 0.5, 0.4083], ["C", 0.1667, 0.8333, 0.4083], ["C", 0.0, 0.0, 0.4083], ["C", 0.1667, 0.3333, 0.4083], ["C", 0.3333, 0.6667, 0.4083], ["C", 0.3333, 0.1667, 0.4083], ["C", 0.5, 0.5, 0.4083], ["C", 0.6667, 0.8333, 0.4083], ["C", 0.5, 1.0, 0.4083], ["C", 0.6667, 0.3333, 0.4083], ["C", 0.8333, 0.6667, 0.4083], ["C", 0.8333, 0.1667, 0.4083], ["Si", 1.0, 0.5, 0.3681], ["Si", 0.1667, 0.8333, 0.3681], ["Si", 0.0, 0.0, 0.3681], ["Si", 0.1667, 0.3333, 0.3681], ["Si", 0.3333, 0.6667, 0.3681], ["Si", 0.3333, 0.1667, 0.3681], ["Si", 0.5, 0.5, 0.3681], ["Si", 0.6667, 0.8333, 0.3681], ["Si", 0.5, 1.0, 0.3681], ["Si", 0.6667, 0.3333, 0.3681], ["Si", 0.8333, 0.6667, 0.3681], ["Si", 0.8333, 0.1667, 0.3681], ["C", 0.1667, 0.6667, 0.3547], ["C", 0.3333, 0.0, 0.3547], ["C", 0.1667, 0.1667, 0.3547], ["C", 0.3333, 0.5, 0.3547], ["C", 0.5, 0.8333, 0.3547], ["C", 0.5, 0.3333, 0.3547], ["C", 0.6667, 0.6667, 0.3547], ["C", 0.8333, 0.0, 0.3547], ["C", 0.6667, 0.1667, 0.3547], ["C", 0.8333, 0.5, 0.3547], ["C", 0.0, 0.8333, 0.3547], ["C", 0.0, 0.3333, 0.3547], ["H", 0.1667, 0.6667, 0.3319], ["H", 0.3333, 0.0, 0.3319], ["H", 0.1667, 0.1667, 0.3319], ["H", 0.3333, 0.5, 0.3319], ["H", 0.5, 0.8333, 0.3319], ["H", 0.5, 0.3333, 0.3319], ["H", 0.6667, 0.6667, 0.3319], ["H", 0.8333, 0.0, 0.3319], ["H", 0.6667, 0.1667, 0.3319], ["H", 0.8333, 0.5, 0.3319], ["H", 0.0, 0.8333, 0.3319], ["H", 0.0, 0.3333, 0.3319], ["Si", 0.0004, 0.4977, 0.9986], ["Si", 0.1612, 0.8308, 0.9981], ["Si", 0.0013, 0.9999, 0.003], ["Si", 0.165, 0.3315, 0.0004], ["Si", 0.3304, 0.665, 0.998], ["Si", 0.3297, 0.1706, 0.9996], ["Si", 0.5044, 0.5082, 0.9987], ["Si", 0.668, 0.835, 0.0027], ["Si", 0.5011, 0.0049, 0.9983], ["Si", 0.6691, 0.3353, 0.0004], ["Si", 0.8323, 0.6676, 0.0002], ["Si", 0.8348, 0.1632, 0.0017], ["C", 0.1653, 0.6668, 0.0122], ["C", 0.3315, 0.0006, 0.0111], ["C", 0.1659, 0.1674, 0.0148], ["C", 0.3335, 0.5001, 0.0123], ["C", 0.4981, 0.8351, 0.0118], ["C", 0.5012, 0.3366, 0.012], ["C", 0.6676, 0.6684, 0.0145], ["C", 0.8342, 0.9996, 0.0153], ["C", 0.6676, 0.1669, 0.0132], ["C", 0.8353, 0.5016, 0.0127], ["C", 0.9995, 0.8322, 0.0136], ["C", 0.9993, 0.3326, 0.0135], ["Si", 0.1662, 0.6667, 0.0526], ["Si", 0.3327, 0.9995, 0.0524], ["Si", 0.1668, 0.1671, 0.0541], ["Si", 0.3334, 0.5, 0.0528], ["Si", 0.4988, 0.8336, 0.0528], ["Si", 0.5001, 0.3343, 0.0528], ["Si", 0.6667, 0.6664, 0.0539], ["Si", 0.8336, 1.0, 0.0545], ["Si", 0.6666, 0.1664, 0.0534], ["Si", 0.8341, 0.5005, 0.0531], ["Si", 0.0, 0.8325, 0.0536], ["Si", 0.9999, 0.3335, 0.0534], ["C", 0.1667, 0.5, 0.0667], ["C", 0.3333, 0.8333, 0.0667], ["C", 0.1667, 1.0, 0.0667], ["C", 0.3333, 0.3333, 0.0667], ["C", 0.5, 0.6667, 0.0667], ["C", 0.5, 0.1667, 0.0667], ["C", 0.6667, 0.5, 0.0667], ["C", 0.8333, 0.8333, 0.0667], ["C", 0.6667, 1.0, 0.0667], ["C", 0.8333, 0.3333, 0.0667], ["C", 0.0, 0.6667, 0.0667], ["C", 0.0, 0.1667, 0.0667], ["Si", 0.1667, 0.5, 0.1069], ["Si", 0.3333, 0.8333, 0.1069], ["Si", 0.1667, 1.0, 0.1069], ["Si", 0.3333, 0.3333, 0.1069], ["Si", 0.5, 0.6667, 0.1069], ["Si", 0.5, 0.1667, 0.1069], ["Si", 0.6667, 0.5, 0.1069], ["Si", 0.8333, 0.8333, 0.1069], ["Si", 0.6667, 1.0, 0.1069], ["Si", 0.8333, 0.3333, 0.1069], ["Si", 0.0, 0.6667, 0.1069], ["Si", 0.0, 0.1667, 0.1069], ["C", 0.1667, 0.6667, 0.1203], ["C", 0.3333, 0.0, 0.1203], ["C", 0.1667, 0.1667, 0.1203], ["C", 0.3333, 0.5, 0.1203], ["C", 0.5, 0.8333, 0.1203], ["C", 0.5, 0.3333, 0.1203], ["C", 0.6667, 0.6667, 0.1203], ["C", 0.8333, 0.0, 0.1203], ["C", 0.6667, 0.1667, 0.1203], ["C", 0.8333, 0.5, 0.1203], ["C", 0.0, 0.8333, 0.1203], ["C", 0.0, 0.3333, 0.1203], ["Si", 0.1667, 0.6667, 0.1604], ["Si", 0.3333, 0.0, 0.1604], ["Si", 0.1667, 0.1667, 0.1604], ["Si", 0.3333, 0.5, 0.1604], ["Si", 0.5, 0.8333, 0.1604], ["Si", 0.5, 0.3333, 0.1604], ["Si", 0.6667, 0.6667, 0.1604], ["Si", 0.8333, 0.0, 0.1604], ["Si", 0.6667, 0.1667, 0.1604], ["Si", 0.8333, 0.5, 0.1604], ["Si", 0.0, 0.8333, 0.1604], ["Si", 0.0, 0.3333, 0.1604], ["C", 1.0, 0.5, 0.1737], ["C", 0.1667, 0.8333, 0.1737], ["C", 0.0, 0.0, 0.1737], ["C", 0.1667, 0.3333, 0.1737], ["C", 0.3333, 0.6667, 0.1737], ["C", 0.3333, 0.1667, 0.1737], ["C", 0.5, 0.5, 0.1737], ["C", 0.6667, 0.8333, 0.1737], ["C", 0.5, 1.0, 0.1737], ["C", 0.6667, 0.3333, 0.1737], ["C", 0.8333, 0.6667, 0.1737], ["C", 0.8333, 0.1667, 0.1737], ["Si", 1.0, 0.5, 0.2139], ["Si", 0.1667, 0.8333, 0.2139], ["Si", 0.0, 0.0, 0.2139], ["Si", 0.1667, 0.3333, 0.2139], ["Si", 0.3333, 0.6667, 0.2139], ["Si", 0.3333, 0.1667, 0.2139], ["Si", 0.5, 0.5, 0.2139], ["Si", 0.6667, 0.8333, 0.2139], ["Si", 0.5, 1.0, 0.2139], ["Si", 0.6667, 0.3333, 0.2139], ["Si", 0.8333, 0.6667, 0.2139], ["Si", 0.8333, 0.1667, 0.2139], ["C", 0.1667, 0.6667, 0.2273], ["C", 0.3333, 0.0, 0.2273], ["C", 0.1667, 0.1667, 0.2273], ["C", 0.3333, 0.5, 0.2273], ["C", 0.5, 0.8333, 0.2273], ["C", 0.5, 0.3333, 0.2273], ["C", 0.6667, 0.6667, 0.2273], ["C", 0.8333, 0.0, 0.2273], ["C", 0.6667, 0.1667, 0.2273], ["C", 0.8333, 0.5, 0.2273], ["C", 0.0, 0.8333, 0.2273], ["C", 0.0, 0.3333, 0.2273], ["H", 0.1667, 0.6667, 0.25], ["H", 0.3333, 0.0, 0.25], ["H", 0.1667, 0.1667, 0.25], ["H", 0.3333, 0.5, 0.25], ["H", 0.5, 0.8333, 0.25], ["H", 0.5, 0.3333, 0.25], ["H", 0.6667, 0.6667, 0.25], ["H", 0.8333, 0.0, 0.25], ["H", 0.6667, 0.1667, 0.25], ["H", 0.8333, 0.5, 0.25], ["H", 0.0, 0.8333, 0.25], ["H", 0.0, 0.3333, 0.25], ["O", 0.0319, 0.5793, 0.8508], ["O", 0.004, 0.0063, 0.9676], ["O", 0.9884, 0.3063, 0.6664], ["O", 0.0062, 0.5951, 0.6676], ["Ge", 0.6306, 0.4122, 0.9003], ["O", 0.6283, 0.8135, 0.7982], ["Ge", 0.0006, 0.6938, 0.637], ["Ga", 0.4248, 0.5703, 0.6411], ["O", 0.6502, 0.5663, 0.9141], ["O", 0.0248, 0.7967, 0.893], ["O", 0.5126, 0.0276, 0.9627], ["O", 0.8149, 0.1696, 0.6174], ["O", 0.335, 0.0526, 0.8747], ["O", 0.685, 0.1225, 0.7941], ["Ge", 0.6266, 0.1853, 0.9434], ["O", 0.1871, 0.022, 0.9235], ["Ge", 0.5705, 0.4239, 0.7721], ["Ge", 0.5267, 0.1205, 0.7894], ["O", 0.6604, 0.3167, 0.6167], ["O", 0.1871, 0.909, 0.7613], ["O", 0.8008, 0.4449, 0.8888], ["O", 0.4614, 0.0383, 0.7204], ["O", 0.4094, 0.934, 0.7828], ["Ga", 0.843, 0.0077, 0.7139], ["Ge", 0.7899, 0.9227, 0.78], ["O", 0.9882, 0.1341, 0.9255], ["O", 0.7859, 0.8362, 0.9233], ["Ge", 0.1137, 0.1839, 0.8053], ["Ga", 0.0004, 0.9908, 0.6534], ["Ge", 0.8674, 0.4167, 0.8575], ["O", 0.5223, 0.2402, 0.7656], ["O", 0.9949, 0.8204, 0.6636], ["O", 0.6969, 0.2533, 0.6694], ["Ge", 0.3544, 0.2224, 0.6485], ["O", 0.4074, 0.117, 0.6676], ["O", 0.6804, 0.3343, 0.9656], ["Ge", 0.6607, 0.8656, 0.654], ["O", 0.2654, 0.478, 0.7685], ["O", 0.3375, 0.6502, 0.6171], ["Ga", 0.1509, 0.4885, 0.797], ["Ge", 0.2632, 0.5709, 0.7379], ["O", 0.8367, 0.1406, 0.9665], ["O", 0.7538, 0.4332, 0.8292], ["O", 0.201, 0.8783, 0.7051], ["O", 0.4527, 0.1559, 0.8218], ["O", 0.9351, 0.708, 0.7304], ["O", 0.5075, 0.358, 0.8712], ["Ga", 0.3381, 0.1707, 0.9026], ["O", 0.7322, 0.9277, 0.7461], ["O", 0.3246, 0.6604, 0.9639], ["O", 0.6904, 0.8438, 0.9678], ["O", 0.76, 0.5254, 0.7733], ["Ge", 0.0255, 0.7386, 0.8595], ["O", 0.8585, 0.2611, 0.8458], ["Ga", 0.5574, 0.3652, 0.8351], ["O", 0.5137, 0.4442, 0.806], ["Ge", 0.6615, 0.1669, 0.6339], ["Ge", 0.6866, 0.6745, 0.9454], ["O", 0.1955, 0.1828, 0.774], ["O", 0.2805, 0.2909, 0.9151], ["O", 0.4952, 0.4936, 0.6156], ["Ge", 0.851, 0.9862, 0.9467], ["O", 0.3119, 0.1828, 0.9657], ["O", 0.3247, 0.1616, 0.6149], ["O", 0.9635, 0.3988, 0.7823], ["Ga", 0.8667, 0.2432, 0.8073], ["O", 0.759, 0.2027, 0.9204], ["O", 0.7916, 0.1472, 0.7099], ["O", 0.0132, 0.5032, 0.6178], ["O", 0.2805, 0.6838, 0.8012], ["O", 0.8904, 0.7339, 0.8377], ["O", 0.5278, 0.5432, 0.9644], ["O", 0.5479, 0.699, 0.668], ["O", 0.6771, 0.8439, 0.618], ["O", 0.1357, 0.8164, 0.9634], ["O", 0.1453, 0.6397, 0.7377], ["O", 0.0839, 0.4383, 0.9136], ["Ga", 0.198, 0.8046, 0.795], ["O", 0.4173, 0.39, 0.665], ["Ga", 0.9342, 0.5352, 0.7529], ["O", 0.1501, 0.3151, 0.9656], ["O", 0.154, 0.8141, 0.6173], ["Ga", 0.9501, 0.2931, 0.9345], ["Ga", 0.1756, 0.5845, 0.9386], ["O", 0.2843, 0.2189, 0.7143], ["Ge", 0.0133, 0.8767, 0.7483], ["O", 0.1512, 0.3308, 0.616], ["Ga", 0.852, 0.6148, 0.8076], ["Ga", 0.6079, 0.0898, 0.6943], ["Ge", 0.2834, 0.0499, 0.841], ["Ga", 0.2441, 0.3387, 0.6842], ["O", 0.221, 0.4165, 0.718], ["O", 0.4838, 0.4616, 0.7461], ["O", 0.8457, 0.6543, 0.6174], ["Ge", 0.0966, 0.424, 0.6393], ["O", 0.2492, 0.4969, 0.6625], ["O", 0.1619, 0.1079, 0.833], ["O", 0.4134, 0.7536, 0.7427], ["O", 0.0158, 0.6574, 0.7874], ["O", 0.8309, 0.9498, 0.6741], ["O", 0.5099, 0.0233, 0.6161], ["Ge", 0.1709, 0.186, 0.9439], ["Ga", 0.322, 0.0805, 0.7022], ["Ga", 0.2898, 0.3203, 0.7464], ["O", 0.005, 0.999, 0.7249], ["O", 0.2262, 0.7471, 0.9157], ["Ga", 0.8752, 0.3377, 0.6905], ["O", 0.1893, 0.8623, 0.8326], ["O", 0.87, 0.4407, 0.7197], ["Ge", 0.1455, 0.8427, 0.9259], ["O", 0.6028, 0.9894, 0.6619], ["O", 0.9072, 0.8487, 0.7795], ["O", 0.1679, 0.1574, 0.6637], ["O", 0.5296, 0.2393, 0.9179], ["O", 0.1225, 0.3379, 0.8195], ["Ga", 0.4623, 0.7841, 0.7829], ["O", 0.9157, 0.0918, 0.7987], ["Ga", 0.0189, 0.724, 0.6951], ["O", 0.0057, 0.4826, 0.9639], ["O", 0.8254, 0.6708, 0.9654], ["O", 0.9902, 0.9936, 0.6162], ["Ga", 0.3042, 0.8586, 0.7351]]}, "definitions": "The barrier for holes is the channel's valence edge less the insulator's, and that for electrons is the insulator's conduction edge less the channel's. By our own rule, the glass's valence edge passes over one filled level for every 20 anions, which in oxides usually puts it 0.2 to 0.7 eV under the highest, and with nitrogen can put it further. Its conduction edge passes over up to as many empty levels that are spread over fewer than ten atoms.", "run_times": ["r²SCAN and HSE06 on the channel's crystal (8 atoms): 8 s on 16 vCPUs (Intel Xeon).", "melt, quench and vibrations of the glass with PET-MAD, 6 runs (121 atoms): 2,580 to 3,208 s each on 4 vCPUs (AMD EPYC).", "r²SCAN relaxation of the glass in the DFT code, 6 runs (121 atoms): 182 to 1,149 s each on 16 vCPUs (AMD EPYC, Intel Xeon).", "levels of the glass in the DFT code, once with HSE06 and twice with dielectric-dependent PBE0, 6 runs (121 atoms): 630 to 1,525 s each on 16 vCPUs (AMD EPYC, Intel Xeon).", "melt and quench of the insulator on the channel with PET-MAD, 10 runs (290 atoms): 1,014 to 2,062 s each on 16 vCPUs (AMD EPYC, Intel Xeon).", "r²SCAN relaxation of the stack in the DFT code, 10 runs (386 atoms): 185 to 809 s each on 16 vCPUs (Intel Xeon)."]}